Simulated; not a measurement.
{"formula": "Ge2SiO6", "space_group": "C2/c", "property": "electronic permittivity and Born charges", "method": {"name": "HSE06 perturbation theory, with the ions held, on the structure from r²SCAN", "program": "dft", "known_error": "In our tests of HSE06 on 19 crystals without moments, the electronic permittivity was typically 2% from the measured one, and at worst 35% too low."}, "notes": ["The indices and the reflectance, at normal incidence, hold well below the gap and above the vibrations, and the polarisability is by Clausius and Mossotti's relation. A single permittivity is a mean over directions, and the single index and the reflectance follow from the mean electronic permittivity. The principal indices are listed lowest first, and the birefringence is their spread.", "Tensors have x along a and y in the plane of a and b, and a Born tensor is that of the atom at its site's listed position, with a row for each direction of the field. An element's sites are numbered in the structure's order.", "The structure's stability wasn't tested in HSE06.", "The remaining notes are on the crystal's structure and ground state.", "The crystal's structure is within 0.1 Å of space group Ibam.", "The gap in r²SCAN is typically 20 to 30% too narrow, by our tests."], "structure": {"cell": {"a": 10.689, "b": 11.198, "c": 5.162, "beta": 118.77}, "sites": [["Ge", "8f", 0.2495, 0.0839, 0.378], ["Si", "4e", 0, 0.2509, 0.25], ["O", "8f", 0.0983, 0.3329, 0.537], ["O", "8f", 0.0989, 0.169, 0.1604], ["O", "8f", 0.2485, 0.0496, 0.7076]], "relaxed_in": "r²SCAN", "starting_structure": "a calculated one from the Alexandria database"}, "values": {"electronic_permittivity": 2.42, "refractive_index": 1.55, "principal_refractive_indices": [1.533, 1.559, 1.571], "birefringence": 0.037, "reflectance_below_the_gap": 0.047, "electronic_polarisability_Å3_per_formula_unit": 10.4, "electronic_permittivity_tensor": [[2.41, 0, 0.04], [0, 2.47, 0], [0.04, 0, 2.37]], "born_charges_e": [{"site": "Ge", "mean": 3.34, "tensor": [[3.24, -0.31, -0.07], [0.15, 3.44, -0.25], [-0.07, 0.55, 3.33]]}, {"site": "Si", "mean": 3.3, "tensor": [[3.62, 0, 0.73], [0, 3.57, 0], [0.72, 0, 2.71]]}, {"site": "O1", "mean": -1.67, "tensor": [[-1.66, -0.56, -0.65], [-0.5, -1.76, -0.65], [-0.47, -0.6, -1.57]]}, {"site": "O2", "mean": -1.67, "tensor": [[-2.1, 0.81, -0.19], [0.81, -1.77, 0.08], [-0.37, 0.15, -1.13]]}, {"site": "O3", "mean": -1.66, "tensor": [[-1.29, -0.42, 0.54], [-0.4, -1.69, 0.73], [0.54, 0.76, -1.98]]}]}, "ground_state": {"method": "r²SCAN", "program": "dft", "energy_above_hull_meV_per_atom": 76, "magnetic_order": "none"}, "run_times": {"this_property": ["HSE06 single point (18 atoms, 12 k-points): 12 s on 16 vCPUs (AMD EPYC).", "HSE06 DFPT permittivity and Born charges with their ground state (18 atoms, 12 k-points): 4.4 min on 16 vCPUs (AMD EPYC).", "Together these used 73 vCPU-minutes."]}}